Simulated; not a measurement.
{"formula": "BaAgF5", "space_group": "C2/c", "property": "spin–orbit splittings at the band edges", "method": {"name": "r²SCAN with spin–orbit coupling", "program": "dft", "known_error": "In our tests on 11 semiconductors with no atom heavier than tellurium, r²SCAN's split-off energies were typically 5% under the measured ones (in Carrier and Wei, arXiv:cond-mat/0403409), while its gaps are usually too narrow, and its spin splittings have had only one test against measurement (Sakano et al., arXiv:1205.3005)."}, "notes": ["The bands, and so the gap, were made self-consistent with spin–orbit coupling, with no atom moved.", "The crystal has an inversion, which with time reversal keeps every level twofold, so no band's spins are split.", "Coordinates of k are in the reciprocal axes of the conventional cell.", "The remaining notes are on the crystal's structure and ground state.", "In our tests on oxides and fluorides of Cu or Ag that is beyond divalent, the gap in r²SCAN was typically 45 to 65% narrower than HSE06's, which may itself be too wide."], "values": {"r²SCAN_gap_without_the_coupling_eV": 0.62, "r²SCAN_gap_with_the_coupling_eV": 0.63, "valence_top_at": "near k = (0.08, 0.58, 0)", "conduction_bottom_at": "near k = (0.07, 0.52, −0.09)", "valence_spin_splitting_meV": 0, "valence_spin_splitting_coefficient_α_eV_Å": 0, "conduction_spin_splitting_meV": 0, "conduction_spin_splitting_coefficient_α_eV_Å": 0}, "structure": {"cell": {"a": 8.69, "b": 5.386, "c": 9.977, "beta": 113.69}, "sites": [["Ag", "4a", 0, 0, 0], ["Ba", "4e", 0, 0.471, 0.25], ["F", "4e", 0, 0.9672, 0.25], ["F", "8f", 0.1255, 0.3075, 0.5512], ["F", "8f", 0.1952, 0.1926, 0.1189]], "relaxed_in": "r²SCAN", "starting_structure": "a calculated one from the Alexandria database"}, "ground_state": {"method": "r²SCAN", "program": "dft", "energy_above_hull_meV_per_atom": 35, "magnetic_order": "none"}, "notes_on_the_results": {"notes": ["Without the coupling, neither edge is a threefold level that lies clear of the other bands, so no split-off energy is given.", "The remaining notes are on the crystal's structure and ground state.", "Another structure of this formula, one built by analogy with a form of BaYF₅, in space group P-1, lies 28 meV per atom below the crystal."]}, "run_times": {"this_property": ["r²SCAN+SOC single point with band energies (14 atoms, 72 k-points, with a search for the band edges over many further k-points): 19 s on 16 vCPUs (AMD EPYC)."]}}